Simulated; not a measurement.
{"material": "P6₃/mmc CuS(0001) on Cmcm BaPd(010)", "family": "joints between two conductors", "design": {"substrate": "BaPd", "film": "CuS", "fit": 1}, "method": "One abrupt interface between two stoichiometric slabs in vacuum, at 0 K, with the film strained to the substrate. Indices are on the axes of each space group's standard setting. Each crystal was relaxed beforehand in r²SCAN+rVV10 in VASP. The learned potential PET-MAD ranked its faces and endings, and with D3 chose the arrangement, and but for magnetic metals and some other magnets set the film's thinning and inner displacements and each slab's far face, which DFT holds as they are. r²SCAN+rVV10 in our DFT code (PAW, 480 eV, dipole correction) relaxed up to 6 Å on each side of the interface, and the same atoms of each slab alone, for up to three pairs of endings. The values are those of the pair whose joined cell has the lowest energy in that DFT, once their unlike far faces are allowed for. The joined cells have the same atoms, and what one far face costs more than another is taken from single points of the same method, on slabs as wide as one repeat of the ending, which have those far faces, as the potential relaxed them, under the same top.", "check_against_measurements": {"summary": "The works were compared with published values for 30 pairs. The 6 pairs of solid elements, whose values rest on estimated surface energies, were 0.27 J/m² off (root mean square), but the 24 of a metal on a carbide, nitride or boride, mostly measured as liquid drops and then raised by 28% (the median by which the solid metals' calculated surface energies exceed their liquids' measured surface tensions), were 1.3 J/m² too high on average, and their differences hardly beat predicting none (1.15 against 1.26 J/m²). The work functions of 41 faces, nearly all of elements, were 0.31 eV off, and 0.11 eV too low on average. Works between other compounds, and the distance, are unchecked. About a fifth of the library was added after this comparison: most of its magnets, ordered alloys and semimetals, every crystal of over 24 atoms, and those with Pr, Nd or a noble gas.", "properties": {"work of separation": {"bar": "missed, with an error in a change of 1.18 J/m², against a bar of 0.45 and 1.44 for predicting no change", "least_change_taken_as_resolved": "1.45 J/m²"}, "contact potential": {"bar": "missed, with an error in a change of 0.41 eV, against a bar of 0.30 and 0.82 for predicting no change", "least_change_taken_as_resolved": "0.45 eV"}}}, "warnings": ["Nothing tests how far the two crystals would react in time, or whether this interface could be grown. Other faces, endings or oxygen contents can give very different values."], "caution": "Some of these results are doubtful; see the notes after them.", "substrate": {"formula": "BaPd", "space_group": "Cmcm", "lattice_lengths_A": [4.395, 11.812, 4.611], "face": "(010)", "cells_in_the_ending": 1, "outer_planes_before_relaxing": "Ba, Pd at 0.8 Å, Pd at 2.5 Å", "on_the_relaxed_bare_face": "each element's outermost atom lies at a depth of 0.0 Å for Ba and 1.0 Å for Pd", "bare_work_function_eV": 2.16}, "film": {"formula": "CuS", "space_group": "P6_3/mmc", "lattice_lengths_A": [3.755, 3.755, 16.253], "face": "(0001)", "cells_in_the_ending": 1, "outer_planes_before_relaxing": "CuS, Cu at 2.3 Å", "on_the_relaxed_bare_face": "each element's outermost atom lies at a depth of 0.0 Å for S and 0.0 Å for Cu", "note": "The lattice lengths are the unstrained crystal's, and the bare levels the strained film's.", "bare_work_function_eV": 5.6}, "fit": "5 cells of CuS(0001) on 3 of BaPd(010), with [1-100] along [10-1], in 60.8 Å² and 84 atoms; the film is strained by +2.9% and −3.2% in the plane and +0.1% along its normal", "values": {"work_of_separation_J_per_m2": 1.59, "shortest_distance_across_A": 3.0, "contact_potential_eV": 3.44}, "standard_errors": {}, "definitions": {"work_of_separation_J_per_m2": "The energy to part the interface into two relaxed slabs, with the film still strained.", "shortest_distance_across_A": "The shortest distance between an atom of the substrate and one of the film.", "contact_potential_eV": "The film's work function less the substrate's, on the bare faces that join."}, "search": ["the learned potential PET-MAD, with D3's dispersion, relaxed 32 placings of 2 pairs of endings, and has a work of separation of 1.82 J/m² for this one", "BaPd ends, before relaxing and in one cell of its face, in Ba, Pd at 0.8 Å, Pd at 2.5 Å", "CuS ends, before relaxing and in one cell of its face, in CuS, Cu at 2.3 Å"], "other_endings": ["in the same DFT with CuS ending in Cu, S at 0.7 Å, S at 2.8 Å, which ranks 0.14 J/m² behind: contact potential +1.62 eV and work of separation 2.05 J/m², with a bare work function of 3.78 eV for CuS and S–Pd nearest across (its joined cell's furthest atom, of Cu, moved 2.61 Å; less sure, for a rearranged joined cell and the start of a reaction or of mixing)"], "bonding": "shortest distance across 3.00 Å (S–Ba, the film's atom first); contacts within 1.17 times their covalent radii and 0.7 Å of both atoms' shortest: S–Ba 13.2 per nm² at 3.00–3.57 Å, Cu–Ba 11.5 per nm² at 3.21–3.70 Å", "structure": {"cell_A": [[4.395, 4.611, 0.0], [-8.789, 4.611, 0.0], [0.0, 0.0, 38.4]], "symbols": "Ba Pd Pd Ba Ba Pd Pd Ba Ba Pd Pd Ba Ba Pd Pd Ba Ba Pd Pd Ba Ba Pd Pd Ba Cu S S Cu Cu S Cu S S Cu Cu S Cu S S Cu Cu S Cu S S Cu Cu S Cu S S Cu Cu S Cu S S Cu Cu S Cu S S Cu Cu S Cu S S Cu Cu S Cu S S Cu Cu S Cu S S Cu Cu S", "substrate_atoms": 24, "positions_from_the_learned_potential_A": [[-2.2, 5.77, 6.58], [-4.4, 8.08, 7.56], [-4.39, 5.77, 9.06], [-6.59, 3.46, 9.9], [-4.37, 5.76, 12.44], [-2.21, 8.07, 13.22], [-2.15, 5.79, 14.59], [-4.29, 3.65, 15.96], [-6.59, 5.77, 6.58], [-0.0, 3.47, 7.56], [0.0, 1.16, 9.06], [2.19, 3.46, 9.9], [-0.01, 1.13, 12.41], [2.19, 3.45, 13.17], [-6.6, 5.76, 14.53], [-4.53, 8.06, 15.92], [-2.2, 1.16, 6.58], [-4.4, 3.47, 7.56], [0.0, 5.77, 9.06], [-2.2, 3.46, 9.9], [0.0, 5.78, 12.47], [-2.17, 3.47, 13.25], [2.19, 5.74, 14.56], [0.05, 3.28, 15.89], [-0.89, 6.89, 31.82], [-2.35, 5.28, 31.62], [-2.34, 5.27, 29.43], [-2.92, 7.36, 28.74], [-0.86, 6.75, 26.43], [-2.92, 7.43, 26.43], [-2.91, 7.36, 24.11], [-2.33, 5.27, 23.41], [-2.33, 5.27, 21.32], [-0.86, 6.86, 20.65], [-2.92, 7.63, 18.7], [-0.88, 6.86, 18.36], [-7.92, 5.05, 31.82], [-4.98, 8.05, 31.62], [-4.98, 8.04, 29.43], [-1.16, 0.9, 28.74], [-7.89, 4.9, 26.43], [-1.16, 0.97, 26.43], [-1.15, 0.91, 24.11], [-4.97, 8.03, 23.41], [-4.98, 8.05, 21.29], [-7.92, 5.01, 20.54], [-1.16, 1.25, 18.43], [-7.86, 5.14, 18.21], [-4.41, 5.97, 31.82], [-5.86, 4.36, 31.62], [-5.86, 4.35, 29.43], [-6.44, 6.44, 28.74], [-4.38, 5.82, 26.43], [-6.44, 6.5, 26.43], [-6.42, 6.44, 24.11], [-5.84, 4.34, 23.41], [-5.86, 4.36, 21.3], [-4.4, 5.98, 20.57], [-6.34, 6.71, 18.46], [-4.31, 5.94, 18.22], [-1.77, 3.2, 31.82], [1.17, 6.21, 31.62], [1.17, 6.2, 29.43], [-3.8, 3.67, 28.74], [-1.74, 3.06, 26.43], [-3.8, 3.74, 26.43], [-3.79, 3.67, 24.11], [1.19, 6.19, 23.41], [1.2, 6.18, 21.31], [-1.74, 3.18, 20.57], [-3.89, 3.88, 19.15], [-1.88, 3.3, 18.23], [1.75, 4.12, 31.82], [0.29, 2.52, 31.62], [0.29, 2.51, 29.43], [-0.28, 4.59, 28.74], [1.77, 3.98, 26.43], [-0.28, 4.66, 26.43], [-0.27, 4.6, 24.11], [0.31, 2.5, 23.41], [0.3, 2.49, 21.3], [1.74, 4.08, 20.54], [-0.28, 4.77, 18.77], [1.82, 4.19, 18.22]], "relaxed_positions_A": [[-2.2, 5.77, 6.58], [-4.4, 8.08, 7.56], [-4.39, 5.77, 9.06], [-6.59, 3.46, 9.9], [-4.37, 5.76, 12.42], [-2.2, 8.08, 13.25], [-2.14, 5.79, 14.58], [-4.29, 3.64, 15.95], [-6.59, 5.77, 6.58], [-0.0, 3.47, 7.56], [0.0, 1.16, 9.06], [2.19, 3.46, 9.9], [0.01, 1.15, 12.41], [2.21, 3.46, 13.21], [-6.59, 5.77, 14.58], [-4.48, 8.06, 15.92], [-2.2, 1.16, 6.58], [-4.4, 3.47, 7.56], [0.0, 5.77, 9.06], [-2.2, 3.46, 9.9], [0.02, 5.79, 12.44], [-2.16, 3.47, 13.27], [2.21, 5.75, 14.59], [0.06, 3.32, 15.89], [-0.91, 6.89, 31.92], [-2.37, 5.28, 31.71], [-2.36, 5.28, 29.53], [-2.94, 7.36, 28.84], [-0.88, 6.75, 26.53], [-2.94, 7.43, 26.53], [-2.93, 7.36, 24.21], [-2.35, 5.27, 23.51], [-2.34, 5.26, 21.41], [-0.87, 6.86, 20.72], [-2.93, 7.63, 18.75], [-0.88, 6.91, 18.44], [-7.94, 5.05, 31.92], [-5.0, 8.05, 31.71], [-5.0, 8.04, 29.53], [-1.18, 0.91, 28.84], [-7.91, 4.9, 26.53], [-1.18, 0.97, 26.53], [-1.17, 0.91, 24.21], [-4.98, 8.03, 23.51], [-4.98, 8.03, 21.4], [-7.92, 5.01, 20.64], [-1.21, 1.22, 18.43], [-7.92, 5.11, 18.33], [-4.42, 5.97, 31.92], [-5.88, 4.36, 31.71], [-5.88, 4.35, 29.53], [-6.46, 6.44, 28.84], [-4.4, 5.83, 26.53], [-6.45, 6.5, 26.53], [-6.44, 6.44, 24.21], [-5.86, 4.34, 23.51], [-5.86, 4.35, 21.4], [-4.4, 5.96, 20.65], [-6.4, 6.68, 18.46], [-4.34, 5.96, 18.3], [-1.79, 3.2, 31.92], [1.15, 6.21, 31.71], [1.16, 6.2, 29.53], [-3.82, 3.67, 28.84], [-1.76, 3.06, 26.53], [-3.82, 3.74, 26.53], [-3.81, 3.68, 24.21], [1.17, 6.19, 23.51], [1.19, 6.16, 21.41], [-1.76, 3.17, 20.66], [-3.86, 3.92, 19.12], [-1.85, 3.29, 18.33], [1.73, 4.13, 31.92], [0.27, 2.52, 31.71], [0.28, 2.51, 29.53], [-0.3, 4.59, 28.84], [1.76, 3.98, 26.53], [-0.3, 4.66, 26.53], [-0.29, 4.6, 24.21], [0.29, 2.5, 23.51], [0.29, 2.49, 21.4], [1.74, 4.07, 20.65], [-0.3, 4.84, 18.77], [1.77, 4.15, 18.33]], "largest_force_eV_per_A": 0.02}, "notes_on_the_results": {"warnings": ["The comparison with measurements ranked the pairs of endings by their works of separation less the learned potential's costs of cutting their faces, and wasn't repeated with this ranking."]}, "run_times": ["structure search with the learned potential PET-MAD and D3 (84 atoms): 181 s on 16 vCPUs (AMD EPYC).", "r²SCAN+rVV10 relaxation of a slab in our DFT code (84 atoms): 687 s on 16 vCPUs (Intel Xeon).", "r²SCAN+rVV10 single point of a slab in our DFT code, 3 runs (24 to 84 atoms): 101 to 1,165 s each on 16 vCPUs (AMD EPYC, Intel Xeon).", "r²SCAN+rVV10 relaxation of a slab in our DFT code, 2 runs (24 to 84 atoms): 53 to 898 s each on 16 vCPUs (AMD EPYC).", "r²SCAN+rVV10 relaxation of a slab in our DFT code, 2 runs (60 atoms): 69 to 76 s each on 16 vCPUs (AMD EPYC).", "r²SCAN+rVV10 single point of a slab in our DFT code, 2 runs (60 atoms): 77 to 104 s each on 16 vCPUs (AMD EPYC, Intel Xeon).", "r²SCAN+rVV10 single points of two or three slabs that differ in their far faces, for the ranking, in our DFT code (12 to 24 atoms): 73 s on 16 vCPUs (Intel Xeon)."]}